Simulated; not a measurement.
{"formula": "TaIrSn", "space_group": "F-43m", "property": "band gap under pressure", "method": {"name": "r²SCAN, from cells of slightly less and more volume with the shape and atoms relaxed, at 0 K", "program": "our DFT code", "known_error": "In our tests of r²SCAN on nine mostly stiff crystals without moments, the gap's dE/d ln V was on average 1.0 eV from the measured one and its dE/dP 7 meV per GPa, though a soft crystal's error per GPa can be many times that."}, "notes": ["The slopes leave out spin–orbit coupling, which can change them.", "The remaining notes are on the crystal's structure and ground state.", "In an intermetallic compound, boride, carbide or silicide of a transition metal, the gap in r²SCAN can be too wide as well as too narrow."], "caution": "Some of these results are doubtful; see the notes after them.", "structure": {"cell": {"a": 6.194}, "sites": [["Ta", "4a", 0, 0, 0], ["Ir", "4c", 0.25, 0.25, 0.25], ["Sn", "4b", 0.5, 0.5, 0.5]], "relaxed_in": "r²SCAN", "starting_structure": "a calculated one from the Alexandria database"}, "values": {"gap_slope_with_pressure_meV_per_GPa": 0.0, "gap_slope_with_log_volume_eV": 0.01, "least_direct_gap_slope_with_log_volume_eV": -0.36, "hydrostatic_bulk_modulus_GPa": 198}, "ground_state": {"method": "r²SCAN", "program": "our DFT code", "energy_above_hull_meV_per_atom": 0, "band_gap_eV": 1.17, "band_gap_with_spin_orbit_eV": 1.11, "magnetic_order": "none"}, "repeats": [{"of": "a calculation under pressure", "report": ["This is VASP's calculation of the response to pressure, in r²SCAN, after the crystal was relaxed again.", "Under pressure: with 2% less and more volume (steps of 0.02 in ln V), and the shape and atoms relaxed, the pressure changes by +4.15 and −3.79 GPa, which is a bulk modulus of 198 GPa.", "The r²SCAN gap changes by 0 meV when squeezed and by 0 meV when stretched, so dE/d ln V is 0.01 eV and dE/dP is −0.1 meV per GPa.", "The least direct gap changes by +7 meV when squeezed and by −7 meV when stretched, so its dE/d ln V is −0.36 eV and its dE/dP is 1.8 meV per GPa.", "To allow for noise, this repeat takes a kink 1.5 times as large as a first run would. It may leave a strained cell's shape less fully relaxed, and doesn't refine its search for the band edges."], "run_times": {"this_calculation": ["The learned potential PET-OMat, finite-difference Hessian to precondition DFT's relaxation, 4 runs (3 atoms): 1 to 11 s each on 4 vCPUs (AMD EPYC), summing to 14 s."]}}], "notes_on_the_results": {"notes": ["With 2% less and more volume (steps of 0.02 in ln V), and the shape and atoms relaxed, the pressure changes by +4.14 and −3.78 GPa, which is a bulk modulus of 198 GPa.", "The r²SCAN gap changes by 0 meV when squeezed and by 0 meV when stretched, so dE/d ln V is 0.01 eV and dE/dP is 0.0 meV per GPa.", "The least direct gap changes by +7 meV when squeezed and by −7 meV when stretched, so its dE/d ln V is −0.36 eV and its dE/dP is 1.8 meV per GPa.", "A slope of under 1 eV in the volume is within the method's error, so even its sign is unsure."]}, "run_times": {"this_property": ["Our DFT code, r²SCAN relaxation in a fixed cell, 3 runs (3 atoms, 9×9×9 k-mesh, 1 step): 5 to 6 s each on 4 vCPUs (AMD EPYC), summing to 17 s.", "Our DFT code, r²SCAN single point with band energies, 3 runs (3 atoms, bands at 34 k-points): from 4 s (6×6×6 k-mesh) to 5 s (5×5×5 k-mesh) on 4 vCPUs (AMD EPYC), summing to 14 s.", "Together these used 2.1 vCPU-minutes."]}}